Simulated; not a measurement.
{"formula": "LaScZn2In2", "space_group": "P3m1", "property": "orbital make-up of the electronic states", "method": {"name": "r²SCAN, with Löwdin's projections of the states", "program": "our DFT code", "known_error": "In our tests on 61 crystals, our DFT code and VASP agreed within 0.05 eV on a centre and 1 point on a share nine times in ten, but another choice of orbitals often changes a share by 10 to 60% of itself, and typically moves a centre by 0.1 eV, or by 0.3 for an early metal's d and 0.7 for a metal's p."}, "notes": ["Our DFT code projects the states on free atoms' orbitals, made orthogonal by Löwdin's method, and our own script averages over energy, so counts and shares are approximate.", "A shell's centre is the mean energy of the middle 80% of its filled states, over all its element's atoms, and its marks are the means around their 10% and 90% points. Its count includes its share of the bonds, so a formally empty shell has one too.", "In our tests against measurement (in arXiv:1505.05245 and arXiv:2007.11150), r²SCAN put the d states of Zn and Cd 1.6 to 3.2 eV too high.", "Energies are from the Fermi level, and states are counted down to −12 eV, or −17 for La 5d, Sc 3d, Zn 3d, In 5s and In 5p. A shell may have gaps between its marks, so its centre is a mean and needn't be a level. Weight in a distant band can pull a mark far out, and the centre too.", "Densities of states are of both spins, and are converged to about 5%, except beside narrow peaks and in dips. Those at the Fermi level are averaged over about 0.1 eV, so beside a steep edge they take in its tail.", "The rest of the states lies in shells that aren't named, such as most elements' outer s, or in no orbital, as between the atoms. Most metals' empty p shells aren't projected on, so their neighbours' counts and shares take in part of that weight.", "The d shells of La and Sc are wide enough to take in part of the neighbours' states, so their weight in the filled states and at the Fermi level can be too high.", "The f shell of La is empty in the free atom, so its count is mixed in from other states, and its weight in the filled states and at the Fermi level depends much on the projection.", "These states are calculated without spin–orbit coupling, which would split In 5p."], "values": {"filled_shells": {"La 5d": {"electrons_per_atom": 2.5, "centre_eV": -1.86, "lower_mark_eV": -5.8, "upper_mark_eV": -0.4}, "La 4f": {"electrons_per_atom": 0.1, "centre_eV": -1.39, "lower_mark_eV": -4.4, "upper_mark_eV": -0.4}, "Sc 3d": {"electrons_per_atom": 1.8, "centre_eV": -1.69, "lower_mark_eV": -5.4, "upper_mark_eV": -0.4}, "Zn 3d": {"electrons_per_atom": 9.9, "centre_eV": -7.45, "lower_mark_eV": -7.7, "upper_mark_eV": -7.3}, "In 5s": {"electrons_per_atom": 1.3, "centre_eV": -5.91, "lower_mark_eV": -8.0, "upper_mark_eV": -2.9}, "In 5p": {"electrons_per_atom": 2.9, "centre_eV": -2.11, "lower_mark_eV": -5.5, "upper_mark_eV": -0.7}}, "states_at_the_fermi_level_per_eV_per_atom": 0.21, "mean_states_per_eV_per_atom_in_ranges_from_the_fermi_level": {"−1.5 to 0 eV": 0.62, "−0.3 to 0 eV": 0.23, "0 to 0.3 eV": 0.34, "0 to 1.5 eV": 0.63}, "shares_at_the_fermi_level_percent": {"Sc 3d": 35, "La 5d": 28, "In 5p": 22, "La 4f": 2, "Zn 3d": 1, "In 5s": 1, "the rest": 11}, "states_at_the_fermi_level_per_eV_per_atom_of_its_element": {"La 5d": 0.36, "La 4f": 0.022, "Sc 3d": 0.45, "Zn 3d": 0.007, "In 5s": 0.005, "In 5p": 0.14}}, "structure": {"cell": {"a": 4.601, "c": 7.511}, "sites": [["La", "1a", 0, 0, 0], ["Sc", "1a", 0, 0, 0.4983], ["Zn", "1b", "1/3", "2/3", 0.3253], ["Zn", "1c", "2/3", "1/3", 0.7644], ["In", "1b", "1/3", "2/3", 0.7015], ["In", "1c", "2/3", "1/3", 0.2549]], "relaxed_in": "r²SCAN", "starting_structure": "a calculated one from the Open Quantum Materials Database"}, "ground_state": {"method": "r²SCAN", "program": "our DFT code", "energy_above_hull_meV_per_atom": 4, "magnetic_order": "none"}, "notes_on_the_results": {"notes": ["Within 1.5 eV of the Fermi level the density of states, per eV and atom and averaged over about 0.1 eV, is highest (1.39) at the upper end of that range. Within 1.5 eV of the Fermi level it is lowest (0.20) at −0.05 eV."]}, "run_times": {"this_property": ["Our DFT code, r²SCAN single point with density of states (6 atoms, 405 k-points, 2,601-point k-mesh for the density of states): 20 s on 16 vCPUs (AMD EPYC)."]}}